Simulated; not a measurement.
{"formula": "Co2RhIr9", "space_group": "P4/mmm", "property": "magnetocrystalline anisotropy and orbital moments", "method": {"name": "r²SCAN with spin–orbit coupling, in the projected form, by second variation, summed by tetrahedra", "program": "dft", "known_error": "On 20 ferromagnetic metals in our tests, given their measured structures and orders, it had the measured easy direction for 16 and the anisotropy constant within a factor of two for 10, but another order can reverse its sign. r²SCAN has no unique form for spins that can tilt. On 60 random magnets with small cells, in the DFT code but with smearing, older PAW data and coarser k-meshes, the spin–orbit part in its multicollinear form, which we trust less, differed from the projected form's by a median of 21%, and had the other sign for 6. In the projected form, second variation came within 10% of self-consistent runs for 56 of the 58 of those that had both."}, "notes": ["These values belong to the calculated collinear order, which may well not be the real one, and another order would have others.", "The anisotropy is for 0 K, and includes the dipolar energy. We haven't tested the orbital moments against measurements.", "An element's sites are numbered as they come in the structure.", "The remaining notes are on the crystal's structure and ground state.", "r²SCAN puts the magnetic metals Cr, Fe and Co too low in energy beside many of their compounds, so one that has been made can seem unstable, most of all where that element is among its competing phases.", "r²SCAN can give a metal moments that are too large, or that the real one lacks, and can choose the wrong order."], "caution": "Some of these results are doubtful; see the notes after them.", "structure": {"cell": {"a": 3.802, "c": 11.389}, "sites": [["Co", "2g", 0, 0, 0.3351], ["Rh", "1a", 0, 0, 0], ["Ir", "1c", 0.5, 0.5, 0], ["Ir", "2e", 0, 0.5, 0.5], ["Ir", "2h", 0.5, 0.5, 0.3344], ["Ir", "4i", 0, 0.5, 0.169]], "relaxed_in": "r²SCAN", "starting_structure": "a calculated one from the Alexandria database"}, "values": {"anisotropy_constant_MJ_per_m3": 0.5, "anisotropy_energy_meV_per_magnetic_atom": 0.25, "easy_axis": "a", "hard_axis": "b", "direction_is_clear_of_the_k_point_error": true, "orbital_moments_μB": {"spins along a": {"Co": 0.068, "Rh": 0.021, "Ir4": -0.003}, "spins along c": {"Co": 0.059, "Rh": -0.007, "Ir4": -0.001}}}, "ground_state": {"method": "r²SCAN", "program": "dft", "energy_above_hull_meV_per_atom": 35, "magnetic_order": "antiferromagnetic"}, "notes_on_the_results": {"notes": ["In the calculated order, spins are opposed in all of the Co–Co pairs at 3.76 Å and in half at 3.80 Å. The real crystal's pattern can be another.", "Spin–orbit coupling is added to the collinear state by second variation. In r²SCAN the spin moments within atomic spheres are Co ±2.05, Rh ±0.06 μB.", "The easiest direction is a. Spins along c cost 0.255 meV per magnetic atom more, and along b, the hardest, 1.447. The barrier between the first two is K = 0.50 MJ/m³, to within about 0.14 from the k-points and how they are summed. The order has less symmetry than the crystal, and this is for the domain whose spins are reversed by the shortest step along b and kept by that along a.", "In meV per magnetic atom, the energy along c less that along a is made of +0.099 from spin–orbit coupling in second variation with smearing, +0.146 from removing the smearing and +0.009 from the dipolar fields between the atoms (without a sample's shape). Half the change in each element's spin–orbit energy is Co +0.051, Rh +0.085, Ir +0.628. That splits what two elements cause together equally between them, and would add up to the first part if second order were exact. Here the shares add up to +0.764, which is far from it, so they are at best a rough guide to which element causes the anisotropy.", "Orbital moments are means over a site's atoms, projected on orthogonalised (Löwdin) atomic orbitals, in second variation, and positive where parallel to the atom's spin.", "The elements' parts add up to far more than the first part, as second order isn't enough, so second variation may be far off a self-consistent result.", "The dipolar part is summed over the spin density of the run without spin–orbit coupling. It leaves out each atom's field on itself, taking an atom to be all the points that lie nearest to it.", "In its projected form, r²SCAN sees the spin density only along the direction that is being tested, so a tilt of the spins away from that direction has no exchange field.", "The finest k-mesh has 4,050 points. The directions' energies are summed on it by tetrahedra, which have no smearing but converge more slowly with the k-mesh. The density, the spin and orbital moments and the elements' shares have a Gaussian smearing of 0.1 eV. The PAW data and the cutoff, of 627 eV, are the defaults of the DFT code."]}, "run_times": {"this_property": ["r²SCAN single point (24 atoms, 150 k-points, spin-polarised): 71 s on 16 vCPUs (Intel Xeon).", "NumPy and SciPy, dipolar sum over the spin density: 14 s on 16 vCPUs (Intel Xeon).", "r²SCAN single point with force-theorem magnetic anisotropy, continued from the converged state, 2 runs (24 atoms, 150 k-points, spin-polarised): 15 min (1,200-point k-mesh for the non-self-consistent bands) and 41 min (4,050-point k-mesh for the non-self-consistent bands) on 16 vCPUs (Intel Xeon).", "Together these used 15 vCPU-hours."]}}